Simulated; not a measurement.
{"formula": "Rh2AsTe", "space_group": "P4mm", "property": "relaxed structure and formation energy", "method": {"name": "r²SCAN+rVV10", "program": "dft", "known_error": "On layered crystals in our tests, it missed measured formation enthalpies by 0.08 eV per atom and volumes by 1.9% on average. Its competing phases and elements may have used any of our builds. Put on one zero, their energies agreed within 0.13 meV per atom in nine of ten, but about one magnetic run in fifty ended in another state."}, "notes": ["A learned potential took the relaxation's first steps, and DFT finished it. No distortion of lower symmetry was looked for, except any that an order of spins or orbitals brings, so the crystal may be unstable against one.", "The values with spin–orbit coupling rest on a further run, with no atom moved. All the others leave it out.", "The hull is built from a list of measured and predicted phases of these elements, in the same method. Most of those were relaxed by a learned potential and then loosely by DFT, which in a few left the potential's cell as it was.", "In our tests the cohesive energies of 22 transition metals missed by 0.4 eV per atom on average, and a compound carries its elements' errors in proportion.", "The states at the Fermi level are averaged over about 0.1 eV.", "The formation energy is relative to fcc Rh, grey As and trigonal Te.", "Our list of phases has no other structure of this formula, so none was compared."], "values": {"formation_energy_eV_per_atom": -0.375, "energy_above_hull_meV_per_atom": 149, "cohesive_energy_eV_per_atom": 4.68, "band_gap_eV": 0.0, "states_at_fermi_level_per_eV_per_atom": 0.32, "unenhanced_sommerfeld_coefficient_mJ_per_K2_per_mol_of_atoms": 0.75, "density_g_per_cm3": 7.79, "volume_Å3_per_atom": 21.76, "magnetic_order": "none", "formation_energy_with_spin_orbit_eV_per_atom": -0.367, "band_gap_with_spin_orbit_eV": 0.0, "states_at_fermi_level_with_spin_orbit_per_eV_per_atom": 0.32, "dimensions_of_bonding": 2, "is_polar": true, "nearest_neighbours_Å": {"Rh–As": 2.4, "Rh–Te": 2.58}, "neighbours": {"Rh": "2 As at 2.40 Å, 2 Te at 2.58 Å and 4 Rh at 2.81 Å [RhAs₂Te₂ tetrahedron, angles 101 to 111°]", "As": "4 Rh at 2.40 Å", "Te": "4 Rh at 2.58 Å"}, "lowest_mixture_of_other_formulas": [{"formula": "Rh2As", "space_group": "Fm-3m", "share_of_atoms": 0.5, "formation_energy_eV_per_atom": -0.518, "structure_is_from": "the Materials Project"}, {"formula": "RhTe2", "space_group": "C2/m", "share_of_atoms": 0.25, "formation_energy_eV_per_atom": -0.479, "structure_is_by_analogy": true}, {"formula": "RhAsTe", "space_group": "Pbca", "share_of_atoms": 0.25, "formation_energy_eV_per_atom": -0.576, "structure_is_by_analogy": true}], "energy_above_that_mixture_meV_per_atom": 149}, "structure": {"cell": {"a": 3.968, "c": 5.529}, "sites": [["Rh", "2c", 0.5, 0, 0], ["As", "1a", 0, 0, 0.2456], ["Te", "1b", 0.5, 0.5, 0.7028]], "relaxed_in": "r²SCAN+rVV10", "before_relaxation": {"source": "a calculated one from the Alexandria database", "space_group": "P4mm", "cell": {"a": 4.025, "c": 5.646}, "sites": [["Rh", "2c", 0.5, 0, 0], ["As", "1a", 0, 0, 0.2438], ["Te", "1b", 0.5, 0.5, 0.7093]]}}, "notes_on_the_results": {"notes": ["Through its 2 As and 2 Te, Rh shares edges with 4 Rh, and corners with 4 Rh (Rh–As/Te–Rh 101 to 111°).", "The strongest bonds, judged by their lengths, form layers, and the shortest contact between those is As–Te at 3.78 Å.", "The RhTe₂ in the mixture lies 24 meV per atom below a measured form, which is in space group Pa-3 (COD 4124648).", "No lower state came from starting with parallel spins."]}, "run_times": {"relaxation_and_ground_state": ["The learned potential PET-MAD, first guess at the structure, which DFT may not use (4 atoms): 11 s on 4 vCPUs (AMD EPYC).", "r²SCAN+rVV10 single point, 4 runs (4 atoms): from 8 s to 17 s (both of those: 392 k-points, spin-polarised, light settings) on 4 vCPUs, summing to 46 s.", "r²SCAN+rVV10 relaxation, 2 runs (4 atoms): 13 s (392 k-points, 7 steps) and 16 s (490 k-points, 6 steps) on 4 vCPUs (AMD EPYC).", "r²SCAN+rVV10 relaxation (4 atoms, 2,304 k-points, 6 steps): 14 s on 16 vCPUs (AMD EPYC).", "r²SCAN+rVV10 single point with band energies (4 atoms, 490 k-points, bands at 224 k-points): 10 s on 4 vCPUs (AMD EPYC).", "r²SCAN+rVV10 single point with density of states (4 atoms, 1,728 k-points): 16 s on 4 vCPUs (AMD EPYC).", "r²SCAN+rVV10+SOC single point with density of states (4 atoms, 1,728 k-points): 15 s on 16 vCPUs (AMD EPYC).", "Together these used 15 vCPU-minutes."]}}